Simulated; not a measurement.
{"formula": "Ba2NCl", "space_group": "R-3m", "property": "relaxed structure and formation energy", "method": {"name": "r²SCAN+rVV10", "program": "dft", "known_error": "On compounds with a large volume per atom in our tests, it missed measured formation enthalpies by 0.06 eV per atom and volumes by 1.7% on average. Its competing phases and elements may have used one too. Put on one zero, their energies agreed within 0.13 meV per atom in nine of ten, but about one magnetic run in fifty ended in another state."}, "notes": ["A learned potential took the relaxation's first steps, and DFT finished it. No distortion of lower symmetry was looked for, except any that an order of spins or orbitals brings, so the crystal may be unstable against one.", "The hull is built from a list of measured and predicted phases of these elements, in the same method. Most of those were relaxed by a learned potential and then loosely by DFT, which in a few left the potential's cell as it was.", "The formation energy is relative to bcc Ba, N₂ molecules and Cl₂ molecules.", "Our list of phases has no other structure of this formula, so none was compared.", "The gap in r²SCAN+rVV10 is typically 20 to 30% too narrow, by our tests."], "structure": {"cell": {"a": 4.075, "c": 22.747}, "sites": [["Ba", "6c", 0, 0, 0.2686], ["N", "3a", 0, 0, 0], ["Cl", "3b", 0, 0, 0.5]], "relaxed_in": "r²SCAN+rVV10", "before_relaxation": {"source": "a calculated one from the Materials Project", "space_group": "R-3m", "cell": {"a": 4.132, "c": 22.944}, "sites": [["Ba", "6c", 0, 0, 0.2685], ["N", "3a", 0, 0, 0], ["Cl", "3b", 0, 0, 0.5]]}}, "values": {"formation_energy_eV_per_atom": -1.664, "energy_above_hull_meV_per_atom": 0, "cohesive_energy_eV_per_atom": 4.3, "band_gap_eV": 1.17, "gap_is_direct": true, "least_direct_gap_eV": 1.17, "density_g_per_cm3": 4.93, "volume_Å3_per_atom": 27.27, "magnetic_order": "none", "dimensions_of_bonding": 3, "is_polar": false, "nearest_neighbours_Å": {"Ba–N": 2.78, "Ba–Cl": 3.3}, "neighbours": {"Ba": "3 N at 2.78 Å and 3 Cl at 3.30 Å [BaN₃Cl₃ octahedron, angles 76 to 94°]", "N": "6 Ba at 2.78 Å", "Cl": "6 Ba at 3.30 Å"}, "shortest_distances_of_other_pairs_Å": {"Ba–Ba": 3.77}, "lowest_mixture_of_other_formulas": [{"formula": "Ba6N3Cl2", "space_group": "C2/m", "share_of_atoms": 0.75, "formation_energy_eV_per_atom": -1.366, "structure_is_from": "Alexandria"}, {"formula": "BaCl2", "space_group": "Pnma", "share_of_atoms": 0.136, "formation_energy_eV_per_atom": -3.03, "structure_is_from": "the Materials Project"}, {"formula": "Ba2N2Cl", "space_group": "C2/c", "share_of_atoms": 0.114, "formation_energy_eV_per_atom": -1.516, "structure_is_from": "Alexandria"}], "energy_above_that_mixture_meV_per_atom": -54}, "notes_on_the_results": {"notes": ["Through its 3 N and 3 Cl, Ba shares edges with 12 Ba, and corners with 6 Ba (Ba–N/Cl–Ba 180°).", "The relaxed crystal is itself among the listed phases, one from the Materials Project, and the Materials Project or the COD lists a sample in its space group.", "No moments survive from a start with parallel spins.", "The band gap is direct, at the zone-boundary point k = (0, 0.5, 1). Here k is in the reciprocal axes of the conventional cell."]}, "run_times": {"relaxation_and_ground_state": ["r²SCAN+rVV10 single point, 2 runs (4 atoms): 5 s (100 k-points, spin-polarised) and 6 s (392 k-points) on 4 vCPUs (AMD EPYC).", "r²SCAN+rVV10 relaxation (4 atoms, 100 k-points, 5 steps): 8 s on 4 vCPUs (AMD EPYC).", "r²SCAN+rVV10 single point with band energies, 2 runs (4 atoms, 100 k-points): 5 s (bands at 5 k-points) and 6 s (bands at 68 k-points) on 4 vCPUs (AMD EPYC).", "Together these used 2.0 vCPU-minutes."]}}